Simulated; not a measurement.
{"formula": "Sc4Mg3Hf", "space_group": "P4/mmm", "property": "surface energy and work function", "of": {"face": "(1 0 0)", "termination": "half a plane of Sc, with Mg3Hf at 1.63 Å beneath it as cut"}, "method": {"name": "r²SCAN on a slab", "program": "dft", "known_error": "In our r²SCAN tests, work functions were 0.2 eV too low on average and up to 0.7 (37 faces of 16 crystals), and five elements' mean surface energies within 21% of measurement; compounds' are untested."}, "notes": ["The surface stress is rough: in our test on one face of a metal, it went from 0.8 to 1.9 N/m with the mesh and the thickness.", "The cut leaves half of one plane on each side, and a face that ends in a whole plane can have very different values.", "The slab is bare and stoichiometric. A learned potential (PET-OMat) chose its cut and starting positions, from which r²SCAN relaxed it. A reconstruction may have been missed, and no other thickness was tried.", "The values leave out spin–orbit coupling."], "structure": {"cell": {"a": 3.251, "c": 17.72}, "sites": [["Sc", "2g", 0, 0, 0.1251], ["Sc", "2g", 0, 0, 0.3784], ["Mg", "1c", 0.5, 0.5, 0], ["Mg", "2h", 0.5, 0.5, 0.2493], ["Hf", "1d", 0.5, 0.5, 0.5]], "relaxed_in": "r²SCAN", "starting_structure": "a calculated one from the Alexandria database", "slab": {"atoms": 32, "thickness_A": 13.0, "surface_cell": {"a": 3.25, "b": 17.72, "gamma": 90.0}}}, "values": {"surface_energy_J_per_m2": 1.42, "work_function_eV": 3.41, "tensile_surface_stress_averaged_over_directions_N_per_m": 1.3, "outer_atoms_move_out_from_slab_middle_A": {"Sc": {"least": -0.26, "greatest": 0.03}}}, "ground_state": {"method": "r²SCAN", "program": "dft", "energy_above_hull_meV_per_atom": 17, "magnetic_order": "none"}, "notes_on_the_results": {"notes": ["The cut breaks 20.8 Sc–Mg (3.18 to 3.24 Å), 6.9 Sc–Hf (3.15 Å), 6.9 Sc–Sc (3.25 Å), 5.2 Mg–Mg (3.25 Å) and 1.7 Hf–Hf (3.25 Å) bonds per nm², for the two new faces together.", "Another cut of this face gives 1.38 J/m², as the mean of its two sides."]}, "run_times": {"this_property": ["The learned potential PET-OMat, first guess at the structure, which DFT may not use (8 atoms): 10 s on 4 vCPUs (AMD EPYC).", "The learned potential PET-OMat, screening and relaxations of candidate slabs, 3 runs (at most 112 atoms): from 39 s (1 face) to 4.8 min (15 faces) on 16 vCPUs, summing to 6.3 min.", "r²SCAN relaxation in a fixed cell, 5 runs (cell with vacuum): from 17 s (8 atoms, 144 k-points, 3 steps) to 2.6 min (32 atoms, 36 k-points, 4 steps) on 16 vCPUs, summing to 7.7 min.", "r²SCAN single point, 2 runs (8 atoms): 38 s (1,156 k-points) and 41 s (289 k-points, cell with vacuum) on 4 vCPUs (Intel Xeon).", "r²SCAN single point, 6 runs: from 25 s (8 atoms, 1,360 k-points) to 2.2 min (32 atoms, 68 k-points, cell with vacuum) on 16 vCPUs (Intel Xeon), summing to 9.2 min.", "Together these used 6.3 vCPU-hours.", "These runs were for 5 cuts of its faces together."]}}